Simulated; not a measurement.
{"formula": "C15H19BBr2Fe", "space_group": "P-1", "property": "electric field gradients and quadrupole couplings", "method": {"name": "r²SCAN+rVV10", "program": "dft", "known_error": "In our tests on 74 crystals, 83 quadrupole couplings of various elements lay typically 10% from the measured ones, and within 25% four times in five, though small ones can be far off."}, "notes": ["The gradients are for atoms at rest. Vzz is the tensor's principal value of largest size. A coupling is the size of eQVzz/h, for the isotope's tabulated quadrupole moment Q (Stone, IAEA, INDC(NDS)-0833, 2021). A site's number counts its element's sites in the structure's order.", "Our tests had no ²H. Where water or a CH₃, NH₃ or NH₄ group turns, a measured coupling is an average, and can be far smaller.", "The remaining notes are on the crystal's structure and ground state.", "In a crystal of molecules, the gap in r²SCAN+rVV10 was typically 35 to 45% narrower than by G₀W₀ in our tests."], "caution": "Some of these results are doubtful; see the notes after them.", "values": {"sites": {"Fe": {"Vzz_1e21_V_per_m2": 10.1, "asymmetry": 0.5}, "B": {"Vzz_1e21_V_per_m2": -2.61, "asymmetry": 0.8, "isotope": "11B", "quadrupole_coupling_size_MHz": 2.56, "highest_NQR_line_MHz": 1.41}, "C1": {"Vzz_1e21_V_per_m2": 1.94, "asymmetry": 0.17}, "C2": {"Vzz_1e21_V_per_m2": 1.64, "asymmetry": 0.34}, "C3": {"Vzz_1e21_V_per_m2": 2.07, "asymmetry": 0.25}, "C4": {"Vzz_1e21_V_per_m2": 2.09, "asymmetry": 0.92}, "C5": {"Vzz_1e21_V_per_m2": 1.76, "asymmetry": 0.37}, "C6": {"Vzz_1e21_V_per_m2": 0.64, "asymmetry": 0.43}, "C7": {"Vzz_1e21_V_per_m2": 0.59, "asymmetry": 0.43}, "C8": {"Vzz_1e21_V_per_m2": 1.75, "asymmetry": 0.03}, "C9": {"Vzz_1e21_V_per_m2": 1.97, "asymmetry": 0.05}, "C10": {"Vzz_1e21_V_per_m2": 2.04, "asymmetry": 0.01}, "C11": {"Vzz_1e21_V_per_m2": 2.17, "asymmetry": 0.02}, "C12": {"Vzz_1e21_V_per_m2": 0.73, "asymmetry": 0.15}, "C13": {"Vzz_1e21_V_per_m2": 1.96, "asymmetry": 0.04}, "C14": {"Vzz_1e21_V_per_m2": 0.71, "asymmetry": 0.15}, "C15": {"Vzz_1e21_V_per_m2": 0.69, "asymmetry": 0.38}, "H1": {"Vzz_1e21_V_per_m2": 3.0, "asymmetry": 0.05, "isotope": "2H", "quadrupole_coupling_size_MHz": 0.207, "highest_NQR_line_MHz": 0.158}, "H2": {"Vzz_1e21_V_per_m2": 2.99, "asymmetry": 0.07, "isotope": "2H", "quadrupole_coupling_size_MHz": 0.206, "highest_NQR_line_MHz": 0.158}, "H3": {"Vzz_1e21_V_per_m2": 2.93, "asymmetry": 0.05, "isotope": "2H", "quadrupole_coupling_size_MHz": 0.202, "highest_NQR_line_MHz": 0.154}, "H4": {"Vzz_1e21_V_per_m2": 2.83, "asymmetry": 0.02, "isotope": "2H", "quadrupole_coupling_size_MHz": 0.196, "highest_NQR_line_MHz": 0.148}, "H5": {"Vzz_1e21_V_per_m2": 2.84, "asymmetry": 0.03, "isotope": "2H", "quadrupole_coupling_size_MHz": 0.196, "highest_NQR_line_MHz": 0.148}, "H6": {"Vzz_1e21_V_per_m2": 3.0, "asymmetry": 0.06, "isotope": "2H", "quadrupole_coupling_size_MHz": 0.207, "highest_NQR_line_MHz": 0.159}, "H7": {"Vzz_1e21_V_per_m2": 2.82, "asymmetry": 0.03, "isotope": "2H", "quadrupole_coupling_size_MHz": 0.195, "highest_NQR_line_MHz": 0.148}, "H8": {"Vzz_1e21_V_per_m2": 2.82, "asymmetry": 0.03, "isotope": "2H", "quadrupole_coupling_size_MHz": 0.195, "highest_NQR_line_MHz": 0.148}, "H9": {"Vzz_1e21_V_per_m2": 2.8, "asymmetry": 0.03, "isotope": "2H", "quadrupole_coupling_size_MHz": 0.194, "highest_NQR_line_MHz": 0.147}, "H10": {"Vzz_1e21_V_per_m2": 2.81, "asymmetry": 0.03, "isotope": "2H", "quadrupole_coupling_size_MHz": 0.194, "highest_NQR_line_MHz": 0.147}, "H11": {"Vzz_1e21_V_per_m2": 2.81, "asymmetry": 0.03, "isotope": "2H", "quadrupole_coupling_size_MHz": 0.194, "highest_NQR_line_MHz": 0.147}, "H12": {"Vzz_1e21_V_per_m2": 2.82, "asymmetry": 0.03, "isotope": "2H", "quadrupole_coupling_size_MHz": 0.195, "highest_NQR_line_MHz": 0.148}, "H13": {"Vzz_1e21_V_per_m2": 2.83, "asymmetry": 0.03, "isotope": "2H", "quadrupole_coupling_size_MHz": 0.195, "highest_NQR_line_MHz": 0.148}, "H14": {"Vzz_1e21_V_per_m2": 2.82, "asymmetry": 0.03, "isotope": "2H", "quadrupole_coupling_size_MHz": 0.195, "highest_NQR_line_MHz": 0.147}, "H15": {"Vzz_1e21_V_per_m2": 2.77, "asymmetry": 0.02, "isotope": "2H", "quadrupole_coupling_size_MHz": 0.191, "highest_NQR_line_MHz": 0.145}, "H16": {"Vzz_1e21_V_per_m2": 2.75, "asymmetry": 0.02, "isotope": "2H", "quadrupole_coupling_size_MHz": 0.19, "highest_NQR_line_MHz": 0.144}, "H17": {"Vzz_1e21_V_per_m2": 2.75, "asymmetry": 0.03, "isotope": "2H", "quadrupole_coupling_size_MHz": 0.19, "highest_NQR_line_MHz": 0.144}, "H18": {"Vzz_1e21_V_per_m2": 2.76, "asymmetry": 0.03, "isotope": "2H", "quadrupole_coupling_size_MHz": 0.19, "highest_NQR_line_MHz": 0.144}, "H19": {"Vzz_1e21_V_per_m2": 2.75, "asymmetry": 0.03, "isotope": "2H", "quadrupole_coupling_size_MHz": 0.19, "highest_NQR_line_MHz": 0.144}, "Br1": {"Vzz_1e21_V_per_m2": 43.6, "asymmetry": 0.39, "Vzz_axis": "towards a neighbouring B", "isotope": "79Br", "quadrupole_coupling_size_MHz": 326, "highest_NQR_line_MHz": 167}, "Br2": {"Vzz_1e21_V_per_m2": 43.8, "asymmetry": 0.37, "Vzz_axis": "towards a neighbouring B", "isotope": "79Br", "quadrupole_coupling_size_MHz": 327, "highest_NQR_line_MHz": 167}}}, "structure": {"cell": {"a": 7.046, "b": 8.55, "c": 12.838, "alpha": 94.2, "beta": 91.65, "gamma": 106.12}, "sites": [["Fe", "2i", 0.0999, 0.1239, 0.2643], ["B", "2i", 0.1393, 0.6341, 0.7472], ["C", "2i", 0.0927, 0.0242, 0.6453], ["C", "2i", 0.0993, 0.8601, 0.6276], ["C", "2i", 0.1424, 0.0759, 0.7535], ["C", "2i", 0.1555, 0.8071, 0.7255], ["C", "2i", 0.179, 0.9434, 0.803], ["C", "2i", 0.2696, 0.2533, 0.0495], ["C", "2i", 0.2719, 0.8981, 0.1101], ["C", "2i", 0.3038, 0.2065, 0.1566], ["C", "2i", 0.3064, 0.0474, 0.1837], ["C", "2i", 0.3497, 0.0571, 0.2941], ["C", "2i", 0.3492, 0.3153, 0.2504], ["C", "2i", 0.3683, 0.9196, 0.3546], ["C", "2i", 0.3752, 0.2224, 0.3354], ["C", "2i", 0.374, 0.4947, 0.2569], ["C", "2i", 0.42, 0.2838, 0.4475], ["H", "2i", 0.0496, 0.0962, 0.5882], ["H", "2i", 0.065, 0.7844, 0.5545], ["H", "2i", 0.1444, 0.1937, 0.7912], ["H", "2i", 0.1583, 0.8922, 0.0492], ["H", "2i", 0.1793, 0.149, -0.0006], ["H", "2i", 0.2183, 0.9421, 0.8847], ["H", "2i", 0.1931, 0.3481, 0.0516], ["H", "2i", 0.2239, 0.7869, 0.1506], ["H", "2i", 0.2612, 0.8048, 0.3255], ["H", "2i", 0.2776, 0.5267, 0.199], ["H", "2i", 0.3455, 0.9423, 0.4374], ["H", "2i", 0.3417, 0.5403, 0.3341], ["H", "2i", 0.368, 0.3908, 0.4663], ["H", "2i", 0.35, 0.1907, 0.4989], ["H", "2i", 0.4074, 0.8947, 0.0713], ["H", "2i", 0.4095, 0.3003, 0.012], ["H", "2i", 0.4204, 0.6817, 0.5333], ["H", "2i", 0.4734, 0.4393, 0.7576], ["H", "2i", 0.516, 0.9029, 0.3482], ["Br", "2i", 0.0891, 0.4616, 0.6352], ["Br", "2i", 0.1699, 0.5698, 0.8865]], "relaxed_in": "r²SCAN+rVV10", "starting_structure": "a measured one from the Crystallography Open Database"}, "ground_state": {"method": "r²SCAN+rVV10", "program": "dft", "energy_above_hull_meV_per_atom": 105, "magnetic_order": "none"}, "notes_on_the_results": {"notes": ["By Löwdin's projections, Br1's p orbital along the axis of Vzz holds 1.42 electrons, and the two across it 1.88 each on average; Br2's p orbital along the axis of Vzz holds 1.42 electrons, and the two across it 1.88 each on average. These counts move charge from anions to cations, so they compare only between sites with like neighbours, and to about 0.03 electron. In our tests such counts followed large changes of a gradient, but not always those of about 10%.", "Where the asymmetry is near 1, Vzz's sign and axis say little.", "The remaining notes are on the crystal's structure and ground state.", "Its volume ends 6% smaller than in the measured structure from which it began. The calculation leaves out thermal and zero-point expansion."]}, "run_times": {"this_property": ["r²SCAN+rVV10 single point with electric field gradients (76 atoms, 64 k-points): 36 s on 16 vCPUs (AMD EPYC).", "r²SCAN+rVV10 single point (76 atoms, 64 k-points): 97 s on 16 vCPUs (Intel Xeon).", "Together these used 35 vCPU-minutes."]}}